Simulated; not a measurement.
{"formula": "Ti4GeSi3", "space_group": "P2_1/m", "property": "vacancy", "of": {"defect": "Si vacancy", "site": ["Si", "2e", 0.8465, 0.25, 0.2735], "charge": 0}, "method": {"name": "r²SCAN supercell, relaxed in a fixed cell", "program": "dft", "known_error": "In 25 pure metals the vacancy's energy was 0.3 eV from the measured one on average and up to 1.1 eV off; no alloy or metallic compound was checked, and of magnetic compounds only two oxides, whose O vacancies were 0.3 and 0.9 eV too high."}, "notes": ["It is in a supercell of 96 atoms that repeats every 10.0 Å.", "In the compound the chemical potential of Si is at most its element's, and wherever it is lower, the vacancy costs less by as much.", "An element's sites are numbered in the order in which the structure lists them."], "caution": "Some of these results are doubtful; see the notes after them.", "values": {"formation_energy_with_its_atom_put_in_its_element_eV": 2.36, "the_same_with_no_atom_moved_eV": 2.59, "element_as": "Si (space group Fd-3m)", "change_of_net_moment_muB": null}, "structure": {"cell": {"a": 5.018, "b": 3.649, "c": 13.133, "beta": 90.07}, "sites": [["Ti", "2e", 0.1252, 0.25, 0.0842], ["Ti", "2e", 0.1288, 0.25, 0.5871], ["Ti", "2e", 0.3662, 0.25, 0.8399], ["Ti", "2e", 0.3715, 0.25, 0.3413], ["Ge", "2e", 0.847, 0.25, 0.7737], ["Si", "2e", 0.6423, 0.25, 0.0223], ["Si", "2e", 0.6446, 0.25, 0.5214], ["Si", "2e", 0.8465, 0.25, 0.2735]], "relaxed_in": "r²SCAN", "starting_structure": "an ordered model of a disordered alloy, made by putting other elements into a structure from the Materials Project or the Crystallography Open Database and relaxing it with the learned potential PET-OMat"}, "ground_state": {"method": "r²SCAN", "program": "dft", "energy_above_hull_meV_per_atom": 14, "magnetic_order": "none"}, "notes_on_the_results": {"notes": ["Of the sites that DFT relaxed, the cheapest is Si3.", "Relaxing moves the nearest atoms: 2 Ge by 0.18 Å inwards on average; 7 Ti by 0.03 Å outwards on average.", "A learned potential (PET-OMat) gave DFT its first guesses, and found no other low minimum by pushing the atoms around this vacancy. Also relaxed: Si2, 0.48 eV higher (its largest move is Si's 0.14 Å); Si1, 0.49 eV higher (its largest move is Si's 0.17 Å). That comparison is only on the relaxation's coarser k-points.", "It came out with a moment of 1.2 μB, which isn't settled, since r²SCAN gives false moments to some non-magnetic metals."]}, "run_times": {"this_property": ["The learned potential PET-OMat, relaxations of a supercell with a vacancy (95 atoms, 3 defect positions): 49 s on 16 vCPUs (AMD EPYC).", "r²SCAN relaxation in a fixed cell, 7 runs (12 k-points, 4 steps): from 73 s (96 atoms) to 3.9 min (95 atoms, spin-polarised) on 16 vCPUs (AMD EPYC), summing to 15 min.", "r²SCAN single point, 10 runs: from 19 s (16 atoms, 576 k-points) to 4.9 min (95 atoms, 12 k-points, spin-polarised) on 16 vCPUs (AMD EPYC), summing to 27 min.", "r²SCAN single point (16 atoms, 72 k-points): 13 s on 4 vCPUs (AMD EPYC).", "r²SCAN single point (95 atoms, 96 k-points, spin-polarised): 7.3 min on 32 vCPUs (AMD EPYC).", "Together these used 15 vCPU-hours.", "Its runs, timed or not, include those on the perfect crystal, but not any shared ones behind its element's energy."]}}